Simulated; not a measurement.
{"formula": "LuFe2O4", "space_group": "Pm", "property": "dielectric response", "method": {"name": "r²SCAN+U (U = 2.5 eV on Fe) finite displacements for the vibrations and the Born charges, by forces and Berry phases, and HSE06 perturbation theory for the electronic permittivity, at 0 K, in its magnetic order and averaged over that order's domains", "program": "dft", "known_error": "In our tests of this method on magnetic insulators in which HSE06 gave a value, most of them with a U, the electronic permittivity was typically 5% from the measured one (12 crystals, whose mean errors reached 10%), and the static one typically 7% (15, many measured at room temperature, whose mean errors reached 21%)."}, "notes": ["Perturbation theory here doesn't take r²SCAN with spin, so the electronic permittivity is HSE06's, on the same structure.", "The indices and the reflectance, at normal incidence, hold well below the gap and above the vibrations, and the polarisability is by Clausius and Mossotti's relation. A single permittivity is a mean over directions, and the single index and the reflectance follow from the mean electronic permittivity. The principal indices are listed lowest first, and the birefringence is their spread.", "Tensors have x along a and y in the plane of a and b, and a Born tensor is that of the atom at its site's listed position, with a row for each direction of the field. An element's sites are numbered in the structure's order.", "The listed frequencies are harmonic, at Γ and transverse, with each degenerate set given once. Stability away from Γ wasn't calculated.", "The static permittivity is for a cell that keeps its shape, so it leaves out any part from a piezoelectric strain.", "The remaining notes are on the crystal's structure and ground state.", "In our tests on oxides, the gap in r²SCAN with a U missed measured ones by 0.5 eV on average, and was about as often too wide as too narrow.", "r²SCAN+U can choose the wrong magnetic order, or give one to a crystal that really has none."], "caution": "Some of these results are doubtful; see the notes after them.", "values": {"static_permittivity": 29.1, "electronic_permittivity": 6.92, "ionic_permittivity": 22.2, "refractive_index": 2.63, "principal_refractive_indices": [2.144, 2.263, 3.323], "birefringence": 1.179, "reflectance_below_the_gap": 0.202, "electronic_polarisability_Å3_per_formula_unit": 12.4, "static_permittivity_tensor": [[40.6, 0, 0.9], [0, 33.0, 0], [0.9, 0, 13.9]], "electronic_permittivity_tensor": [[11.0, 0, -0.12], [0, 5.12, 0], [-0.12, 0, 4.6]], "born_charges_e": [{"site": "Lu1", "mean": 3.75, "tensor": [[4.06, 0, -0.18], [0, 3.51, 0], [0.29, 0, 3.7]]}, {"site": "Lu2", "mean": 3.98, "tensor": [[4.65, 0, -0.01], [0, 3.51, 0], [-0.3, 0, 3.77]]}, {"site": "Fe1", "mean": 1.76, "tensor": [[0.07, 0, 0.2], [0, 2.39, 0], [0.06, 0, 2.81]]}, {"site": "Fe2", "mean": 4.06, "tensor": [[4.82, 0, 0.03], [0, 3.96, 0], [-0.13, 0, 3.42]]}, {"site": "Fe3", "mean": 4.51, "tensor": [[5.8, 0, 0.3], [0, 4.18, 0], [0.28, 0, 3.56]]}, {"site": "Fe4", "mean": 1.57, "tensor": [[-0.27, 0, -0.26], [0, 2.22, 0], [-0.18, 0, 2.74]]}, {"site": "O1", "mean": -2.98, "tensor": [[-3.97, 0, 0.69], [0, -2.76, 0], [0.03, 0, -2.21]]}, {"site": "O2", "mean": -2.47, "tensor": [[-2.53, 0, -1.04], [0, -2.07, 0], [0.29, 0, -2.8]]}, {"site": "O3", "mean": -1.98, "tensor": [[-1.0, 0, -0.66], [0, -3.12, 0], [-0.17, 0, -1.83]]}, {"site": "O4", "mean": -2.51, "tensor": [[-2.45, 0, 1.01], [0, -1.97, 0], [-0.12, 0, -3.13]]}, {"site": "O5", "mean": -2.54, "tensor": [[-2.48, 0, -0.64], [0, -1.99, 0], [0.15, 0, -3.14]]}, {"site": "O6", "mean": -3.2, "tensor": [[-4.52, 0, 0.19], [0, -2.64, 0], [0.02, 0, -2.45]]}, {"site": "O7", "mean": -2.42, "tensor": [[-2.4, 0, 0.77], [0, -2.05, 0], [-0.24, 0, -2.81]]}, {"site": "O8", "mean": -1.53, "tensor": [[0.22, 0, -0.4], [0, -3.18, 0], [0.02, 0, -1.63]]}], "infrared_active_frequencies_cm-1": [90, 94, 105, 115, 123, 129, 132, 153, 155, 155, 192, 194, 242, 244, 254, 272, 280, 285, 310, 334, 339, 343, 350, 351, 362, 377, 387, 416, 421, 423, 436, 466, 478, 497, 517, 566, 596, 602, 713], "permittivity_that_each_adds": [0.39, 2.74, 1.56, 0.01, 0.0, 0.0, 1.41, 0.87, 0.05, 0.61, 0.92, 0.55, 3.74, 2.51, 1.37, 0.82, 0.12, 0.01, 0.03, 0.01, 1.03, 0.85, 0.17, 0.03, 0.2, 0.26, 0.0, 0.6, 0.01, 0.0, 0.36, 0.57, 0.01, 0.01, 0.17, 0.04, 0.19, 0.02, 0.0], "other_optical_frequencies_cm-1": [], "highest_polar_longitudinal_frequency_cm-1": 725}, "measured": ["Measured on LuFe2O4 (rhombohedral layered LuFe2O4, R-3m): static permittivity 20 (ceramic, broadband dielectric spectroscopy)."], "structure": {"cell": {"a": 5.82, "b": 3.249, "c": 8.389, "beta": 100.3}, "sites": [["Lu", "1a", 0, 0, 0], ["Lu", "1b", 0.4623, 0.5, 0.8685], ["Fe", "1a", 0.123, 0, 0.5658], ["Fe", "1a", 0.6607, 0, 0.5723], ["Fe", "1b", 0.3322, 0.5, 0.3062], ["Fe", "1b", 0.7997, 0.5, 0.293], ["O", "1a", 0.0861, 0, 0.313], ["O", "1a", 0.2049, 0, 0.8014], ["O", "1a", 0.5611, 0, 0.3299], ["O", "1a", 0.6895, 0, 0.7999], ["O", "1b", 0.2609, 0.5, 0.0732], ["O", "1b", 0.3939, 0.5, 0.5581], ["O", "1b", 0.7742, 0.5, 0.0631], ["O", "1b", 0.8711, 0.5, 0.539]], "relaxed_in": "r²SCAN+U (U = 2.5 eV on Fe)", "starting_structure": "a calculated one from the Open Quantum Materials Database"}, "ground_state": {"method": "r²SCAN+U", "program": "dft", "energy_above_hull_meV_per_atom": 27, "magnetic_order": "antiferromagnetic"}, "notes_on_the_results": {"notes": ["Of the 22.2 that the ions add to the mean permittivity, 3.74 comes from the vibration at 242 cm⁻¹ (kinetic energy 83% O and 12% Fe), 2.74 from that at 94 cm⁻¹ (66% Fe and 28% Lu) and 2.51 from that at 244 cm⁻¹ (62% O and 33% Fe). The lowest vibration that adds 0.1 or more is at 90 cm⁻¹ (57% Fe and 36% Lu), and adds 0.39. The polar vibrations' mean frequency, weighted by what each adds and taken over inverse squares, is 161 cm⁻¹.", "The lowest optical vibration's kinetic energy is 57% Fe and 36% Lu, and the highest one's 89% O and 11% Fe.", "Where the gap without exact exchange is narrow or closed, as it is here, HSE06's electronic permittivity can be far off.", "For comparison, the crystal was relaxed again and calculated wholly in PBEsol, with a U of 3.5 eV on Fe. Its volume there is 1.3% smaller. Its gap on the k-mesh is then 0.85 eV. That gives a mean electronic permittivity of 9.72 and a static one of 41.2, with the lowest vibration at 85 cm⁻¹. That relaxation, and any run in PBEsol with phonons or Berry phases, count in this record's times, but not in its values.", "The remaining notes are on the crystal's structure and ground state.", "Another structure of this formula, one from the Materials Project in space group P-1, lies 7 meV per atom below the crystal.", "The lowest calculated mixture of competing phases rests on the fitted energy of Fe, with which that metal's compounds are usually off by 0.1 eV for each of its atoms, and seldom by over 0.3. Alloys and other metal-rich compounds of Fe are left out in r²SCAN+U, and one of them might lower the mixture.", "In its magnetic order, a distortion shifts atoms by up to 0.02 Å, which is averaged out in the structure that is given."]}, "run_times": {"this_property": ["r²SCAN+U finite-difference Γ-point phonons with their ground state (28 atoms, 72 k-points, spin-polarised): 89 min on 16 vCPUs (Intel Xeon).", "r²SCAN+U single point with Berry-phase polarisation, 85 runs (28 atoms, 210 k-points, spin-polarised): 2.1 to 11 min each on 16 vCPUs, summing to 6.1 h.", "HSE06 single point (28 atoms, 24 k-points, spin-polarised): 17 min on 16 vCPUs (Intel Xeon).", "HSE06 DFPT permittivity and Born charges with their ground state (28 atoms, 24 k-points, further k-points of its own for the field's response, spin-polarised): 56 min on 32 vCPUs (Intel Xeon).", "PBEsol+U single point, 3 runs (28 atoms, spin-polarised): from 17 s (32 k-points) to 3.5 min (192 k-points) on 16 vCPUs (Intel Xeon), summing to 4.4 min.", "PBEsol+U search for the lowest filling of the orbitals (28 atoms, 12 k-points, spin-polarised, light settings): 7.4 min on 4 vCPUs (Intel Xeon).", "PBEsol+U relaxation, 2 runs (28 atoms, spin-polarised): 1.8 min (126 k-points, 2 steps) and 2.0 min (60 k-points, 10 steps) on 16 vCPUs (Intel Xeon).", "PBEsol+U single point with band energies, 2 runs (28 atoms, 126 k-points, spin-polarised): 1.7 min (bands at 29 k-points) and 3.8 min (bands at 216 k-points) on 16 vCPUs (Intel Xeon).", "PBEsol+U DFPT Γ-point phonons, permittivity and Born charges with their ground state (28 atoms, 72 k-points, further k-points of its own for the field's response, spin-polarised): 85 min on 16 vCPUs (Intel Xeon).", "Together these used 182 vCPU-hours."]}}